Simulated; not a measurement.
{"formula": "Tb(SO4)F·H2O", "space_group": "P2_1/c", "property": "refractive index and optical absorption", "method": {"name": "r²SCAN by independent particles, moved to HSE06's gap, without excitons, local fields, phonons or spin–orbit coupling", "program": "our DFT code"}, "notes": ["The 4f electrons of Tb are held in the core, so every transition from or to them is missing, and the real crystal can absorb light below these onsets.", "The onsets share the error of HSE06's gap. In our tests on 19 crystals other than halides to which it gave over 6 eV, HSE06 missed the measured gap, mostly an edge of absorption, by 0.65 eV on average, and was usually too narrow.", "The remaining notes are on the crystal's structure and ground state.", "Tb is calculated as trivalent, with its 4f electrons held in the core, so their moment and levels are left out. Its PAW file is pslibrary's, regenerated with an added f projector that was set by agreement with VASP.", "Tb's filled 4f level can really lie above the anions' bands, and narrow the gap greatly.", "The gap in r²SCAN is usually too narrow, unless a real 4f level lies inside it."], "structure": {"cell": {"a": 4.979, "b": 7.321, "c": 12.084, "beta": 107.31}, "sites": [["Tb", "4e", 0.0277, 0.2091, 0.3117], ["H", "4e", 0.2447, 0.4953, 0.5965], ["H", "4e", 0.3412, 0.6703, 0.5425], ["S", "4e", 0.4024, 0.1412, 0.6131], ["O", "4e", 0.211, 0.6247, 0.5819], ["O", "4e", 0.2364, 0.5254, 0.103], ["O", "4e", 0.2926, 0.5989, 0.834], ["O", "4e", 0.3182, 0.2215, 0.1864], ["O", "4e", 0.3639, 0.2201, 0.4966], ["F", "4e", 0.1711, 0.5007, 0.3205]], "relaxed_in": "r²SCAN", "starting_structure": "a measured one from the Crystallography Open Database"}, "values": {"refractive_index_at_long_wavelengths": 1.63, "electronic_permittivity": 2.66, "refractive_index_at_589_nm": 1.64, "refractive_index_at_589_nm_by_polarisation": {"at 44° from a": 1.62, "at 27° from c": 1.65, "along b": 1.66}, "birefringence_at_long_wavelengths": 0.036, "birefringence_at_589_nm": 0.036, "abbe_number": 82, "onset_of_direct_absorption_at_1_per_μm_eV": 8.18, "onset_above_band_gap_eV": 0.12, "onset_of_direct_absorption_at_10_per_μm_eV": 8.48, "direct_absorption_at_589_nm_per_μm": 0, "efficiency_of_an_ideal_solar_cell_0.5_μm_thick_by_direct_absorption_percent": 0.0}, "ground_state": {"method": "r²SCAN", "program": "our DFT code", "energy_above_hull_meV_per_atom": 0, "magnetic_order_without_4f_moments": "none"}, "notes_on_the_results": {"notes": ["Every transition is moved up by 1.31 eV, which makes the least direct gap 8.06 eV, as in HSE06. That is also its band gap.", "The transition across r²SCAN's least direct gap, at Γ, is weak: its Kane energy 2|p|²/m is 0.19 eV, as a mean over polarisations. The first transition at that point whose mean Kane energy is 1 eV or more lies 0.63 eV higher.", "Some polarisation reaches 1 per μm at 8.09 eV, and at 8.30 eV all of them do, a spread of 0.21 eV. The first polarisation lies at 15° from a and the last at 46° from c, 76° apart.", "Up to 15 eV, the mean ε₂, smoothed, has peaks of 1.0 at 8.8 eV and 4.2 at 12.1 eV."], "on_the_method": {"known_error": "We have no test with 4f electrons held in the core, and in our tests on 54 other crystals with direct gaps over 1.2 eV, it missed the refractive index measured below the gap by 3% on average."}}, "run_times": {"this_property": ["Our DFT code, HSE06 single point with band energies (40 atoms, 16 k-points, bands at 4 k-points): 3.5 min on 16 vCPUs (AMD EPYC).", "Our DFT code, r²SCAN single point with independent-particle optics, 2 runs (40 atoms, 40 k-points): 24 s (1 k-point for the optics, 97 empty bands) and 3.9 min (133 empty bands) on 16 vCPUs (AMD EPYC).", "Together these used 2.1 vCPU-hours."]}}